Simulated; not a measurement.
{"formula": "Ni6GaB2", "space_group": "Immm", "property": "relaxed structure and formation energy", "method": {"name": "r²SCAN", "program": "dft", "known_error": "On alloys and other crystals with few anions or none in our tests, it missed measured formation enthalpies by 0.05 eV per atom and volumes by 1.5% on average. Its competing phases and elements may have used any of our builds. Put on one zero, their energies agreed within 0.13 meV per atom in nine of ten, but about one magnetic run in fifty ended in another state."}, "notes": ["A learned potential took the relaxation's first steps, and DFT finished it. No distortion of lower symmetry was looked for, except any that an order of spins or orbitals brings, so the crystal may be unstable against one.", "The hull is built from a list of measured and predicted phases of these elements, in the same method. Most of those were relaxed by a learned potential and then loosely by DFT, which in a few left the potential's cell as it was.", "In our tests the cohesive energies of 22 transition metals missed by 0.4 eV per atom on average, and a compound carries its elements' errors in proportion.", "The states at the Fermi level are averaged over about 0.1 eV.", "A label such as Ni1 counts that element's sites, in the structure's order.", "Our list of phases has no other structure of this formula, so none was compared."], "structure": {"cell": {"a": 6.666, "b": 6.89, "c": 7.533}, "sites": [["Ni", "8l", 0, 0.2109, 0.2409], ["Ni", "8m", 0.3064, 0, 0.3238], ["Ni", "8n", 0.2953, 0.1898, 0], ["Ga", "2a", 0, 0, 0], ["Ga", "2c", 0.5, 0.5, 0], ["B", "4g", 0, 0.3528, 0], ["B", "4j", 0.5, 0, 0.1203]], "relaxed_in": "r²SCAN", "before_relaxation": {"source": "a calculated one from the Alexandria database", "space_group": "Immm", "cell": {"a": 6.748, "b": 6.983, "c": 7.591}, "sites": [["Ni", "8l", 0, 0.2116, 0.2405], ["Ni", "8m", 0.3067, 0, 0.3237], ["Ni", "8n", 0.2948, 0.1895, 0], ["Ga", "2a", 0, 0, 0], ["Ga", "2c", 0.5, 0.5, 0], ["B", "4g", 0, 0.3537, 0], ["B", "4j", 0.5, 0, 0.1192]]}}, "values": {"formation_energy_eV_per_atom": -0.271, "energy_above_hull_meV_per_atom": 51, "cohesive_energy_eV_per_atom": 5.06, "band_gap_eV": 0.0, "states_at_fermi_level_per_eV_per_atom": 0.41, "unenhanced_sommerfeld_coefficient_mJ_per_K2_per_mol_of_atoms": 0.96, "density_g_per_cm3": 8.51, "volume_Å3_per_atom": 9.61, "magnetic_order": "none", "dimensions_of_bonding": 3, "is_polar": false, "nearest_neighbours_Å": {"B–B": 1.81, "Ni–B": 2.0, "Ni–Ga": 2.32}, "neighbours": {"Ni1": "2 B at 2.06 and 2.25 Å, 2 Ga at 2.32 and 2.43 Å and 8 Ni at 2.42 to 2.68 Å", "Ni2": "3 B (1 at 2.00 and 2 at 2.11 Å), 10 Ni at 2.42 to 2.77 Å and 1 Ga at 2.44 Å", "Ni3": "3 B (2 at 2.10 and 1 at 2.27 Å), 2 Ga at 2.36 and 2.54 Å and 10 Ni at 2.48 to 2.77 Å", "Ga1": "8 Ni (4 at 2.32 and 4 at 2.36 Å) and 2 B at 2.43 Å", "Ga2": "12 Ni (4 at 2.43, 4 at 2.44 and 4 at 2.54 Å) [icosahedron]", "B1": "1 B at 2.03 Å, 8 Ni (2 at 2.06, 4 at 2.11 and 2 at 2.27 Å) and 1 Ga at 2.43 Å", "B2": "1 B at 1.81 Å and 8 Ni (2 at 2.00, 4 at 2.10 and 2 at 2.25 Å)"}, "shortest_distances_of_other_pairs_Å": {"Ga–Ga": 3.77}, "lowest_mixture_of_other_formulas": [{"formula": "Ni20Ga3B6", "space_group": "Fm-3m", "share_of_atoms": 0.779, "formation_energy_eV_per_atom": -0.319, "structure_is_from": "the Materials Project"}, {"formula": "Ni27Ga3B14", "space_group": "P2_1/m", "share_of_atoms": 0.192, "formation_energy_eV_per_atom": -0.314}, {"formula": "Ni2Ga3", "space_group": "P-3m1", "share_of_atoms": 0.029, "formation_energy_eV_per_atom": -0.426, "structure_is_from": "the Materials Project"}], "energy_above_that_mixture_meV_per_atom": 51}, "notes_on_the_results": {"notes": ["The formation energy is relative to ferromagnetic fcc Ni, α-Ga and α-rhombohedral B.", "No lower state came from starting with parallel spins."]}, "run_times": {"relaxation_and_ground_state": ["The learned potential PET-OMat, first guess at the structure, which DFT may not use (18 atoms): 15 s on 4 vCPUs (AMD EPYC).", "r²SCAN single point, 2 runs (18 atoms): 18 s (192 k-points, light settings) and 36 s (4×4×4 k-mesh, spin-polarised) on 4 vCPUs (Intel Xeon).", "r²SCAN single point, 3 runs (18 atoms): from 6 s (192 k-points, spin-polarised, light settings) to 19 s (8×8×8 k-mesh) on 16 vCPUs, summing to 33 s.", "r²SCAN relaxation (18 atoms, 6×6×6 k-mesh, 6 steps): 19 s on 16 vCPUs (Intel Xeon).", "r²SCAN single point with band energies (18 atoms, 256 k-points, bands at 244 k-points): 34 s on 16 vCPUs (Intel Xeon).", "Together these used 28 vCPU-minutes."]}}